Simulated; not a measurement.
{"formula": "K2PbBi2O6", "space_group": "C2/m", "property": "spin–orbit splittings at the band edges", "method": {"name": "r²SCAN with spin–orbit coupling", "program": "dft", "known_error": "In our tests on 11 semiconductors with no atom heavier than tellurium, r²SCAN's split-off energies were typically 5% under the measured ones (in Carrier and Wei, arXiv:cond-mat/0403409), while its gaps are usually too narrow, and its spin splittings have had only one test against measurement (Sakano et al., arXiv:1205.3005)."}, "notes": ["The bands, and so the gap, were made self-consistent with spin–orbit coupling, with no atom moved.", "The crystal has an inversion, which with time reversal keeps every level twofold, so no band's spins are split.", "Coordinates of k are in the reciprocal axes of the conventional cell.", "The remaining notes are on the crystal's structure and ground state.", "The gap in r²SCAN is typically 20 to 30% too narrow, by our tests.", "With spin–orbit coupling a gap in r²SCAN is usually too narrow, so it needn't be nearer the real one than the gap without."], "values": {"r²SCAN_gap_without_the_coupling_eV": 1.88, "r²SCAN_gap_with_the_coupling_eV": 1.65, "valence_top_at": "near k = (0.02, 0.02, −0.26)", "conduction_bottom_at": "zone-boundary point k = (0, 0, 0.5)", "valence_spin_splitting_meV": 0, "valence_spin_splitting_coefficient_α_eV_Å": 0, "conduction_spin_splitting_meV": 0, "conduction_spin_splitting_coefficient_α_eV_Å": 0}, "structure": {"cell": {"a": 6.212, "b": 10.482, "c": 6.633, "beta": 106.47}, "sites": [["K", "4g", 0, 0.1691, 0], ["Pb", "2c", 0, 0, 0.5], ["Bi", "4h", 0, 0.3306, 0.5], ["O", "4i", 0.2033, 0, 0.3017], ["O", "8j", 0.207, 0.1726, 0.6779]], "relaxed_in": "r²SCAN", "starting_structure": "a calculated one from the Alexandria database"}, "ground_state": {"method": "r²SCAN", "program": "dft", "energy_above_hull_meV_per_atom": 84, "magnetic_order": "none"}, "notes_on_the_results": {"notes": ["Without the coupling, neither edge is a threefold level that lies clear of the other bands, so no split-off energy is given."]}, "run_times": {"this_property": ["r²SCAN+SOC single point with band energies (11 atoms, 45 k-points, with a search for the band edges over many further k-points): 18 s on 16 vCPUs (Intel Xeon)."]}}